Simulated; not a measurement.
{"formula": "LiYbO2", "space_group": "I4_1/amd", "property": "infrared spectrum", "method": {"name": "r²SCAN, from the harmonic vibrations at Γ and the Born charges, with those charges from Berry phases, and with the electronic permittivity in PBEsol+U (U = 5.4 eV on Yb)", "program": "dft", "known_error": "In our tests of r²SCAN on 200 measured infrared and Raman lines of 41 crystals, half of the frequencies were within 1.6% and nine in ten within 7%, soft ones worst, but no intensity was compared with a measurement; none of those tests was on a magnet."}, "notes": ["Only a few kinds of bond are examined in naming a mode's motion, so it may also stretch others.", "The magnetic order has less symmetry than the atoms, and the modes are averaged over its domains, so any splitting that it causes is left out.", "The lines are at their harmonic, transverse frequencies. Stability away from Γ wasn't calculated. Intensities are areas, averaged over directions and for a mole of the formula as it's written. A relative one has the largest as 100, and is null where symmetry forbids the line. Brackets give the direction of the field that is absorbed. Only the main shares of the kinetic energy are given.", "The values leave out spin–orbit coupling.", "The remaining notes are on the crystal's structure and ground state.", "A real form can lie above another if it is made at high pressure or temperature. DFT can also misrank two forms, as r²SCAN puts rutile above anatase, and hcp Co above bcc.", "r²SCAN binds trivalent Yb too weakly, by about 0.6 eV for each Yb atom beyond its usual error, and divalent YbCl₂ by 0.4, in our tests against measurement. It also puts Yb's filled 4f levels too high, which narrows the gap of a compound of divalent Yb or closes it.", "Beside the open 4f shell of trivalent Ce, Eu or Yb, the gap in r²SCAN usually opens at the 4f levels, and was 4 to 8 times too narrow in our tests on five oxides.", "r²SCAN can choose the wrong magnetic order, or give one to a crystal that really has none."], "caution": "The crystal's structure or ground state is in some doubt; see the notes after the results.", "structure": {"origin_choice": 2, "cell": {"a": 4.371, "c": 10.03}, "sites": [["Li", "4a", 0, 0.75, 0.125], ["Yb", "4b", 0, 0.25, 0.375], ["O", "8e", 0, 0.25, 0.1498]], "relaxed_in": "r²SCAN", "starting_structure": "a calculated one from the Materials Project"}, "values": {"infrared_active_lines": 5, "strongest_line_cm-1": 471, "its_intensity_km_per_mol": 1238, "total_intensity_km_per_mol": 3014, "highest_polar_longitudinal_frequency_cm-1": 668, "lines": [{"frequency_cm-1": 114, "symmetry": "B1g", "relative_intensity": null, "raman_active": true, "kinetic_energy": "Li 56%, Yb 29%"}, {"frequency_cm-1": 117, "symmetry": "Eg", "relative_intensity": null, "raman_active": true, "kinetic_energy": "Yb 74%"}, {"frequency_cm-1": 139, "symmetry": "Eg", "relative_intensity": null, "raman_active": true, "kinetic_energy": "O 66%, Yb 21%", "motion": "stretches Li–O"}, {"frequency_cm-1": 172, "symmetry": "A2u (∥ c)", "relative_intensity": 31, "raman_active": false, "kinetic_energy": "Li 90%"}, {"frequency_cm-1": 174, "symmetry": "Eu (⊥ c)", "relative_intensity": 64, "raman_active": false, "kinetic_energy": "O 65%, Li 33%", "motion": "stretches Li–O"}, {"frequency_cm-1": 202, "symmetry": "B1g", "relative_intensity": null, "raman_active": true, "kinetic_energy": "Yb 71%, Li 21%"}, {"frequency_cm-1": 257, "symmetry": "A2u (∥ c)", "relative_intensity": 42, "raman_active": false, "kinetic_energy": "O 75%, Yb 18%", "motion": "stretches Yb–O"}, {"frequency_cm-1": 312, "symmetry": "Eu (⊥ c)", "relative_intensity": 7, "raman_active": false, "kinetic_energy": "Li 57%, O 29%"}, {"frequency_cm-1": 332, "symmetry": "Eg", "relative_intensity": null, "raman_active": true, "kinetic_energy": "Li 71%, O 25%"}, {"frequency_cm-1": 374, "symmetry": "A1g", "relative_intensity": null, "raman_active": true, "kinetic_energy": "O 100%", "motion": "stretches Yb–O"}, {"frequency_cm-1": 396, "symmetry": "B2u", "relative_intensity": null, "raman_active": false, "kinetic_energy": "O 100%", "motion": "stretches Yb–O"}, {"frequency_cm-1": 468, "symmetry": "B1g", "relative_intensity": null, "raman_active": true, "kinetic_energy": "O 77%, Li 23%", "motion": "stretches Yb–O"}, {"frequency_cm-1": 471, "symmetry": "Eu (⊥ c)", "relative_intensity": 100, "raman_active": false, "kinetic_energy": "O 91%", "motion": "stretches Yb–O"}, {"frequency_cm-1": 515, "symmetry": "Eg", "relative_intensity": null, "raman_active": true, "kinetic_energy": "O 96%", "motion": "stretches Yb–O"}]}, "ground_state": {"method": "r²SCAN", "program": "dft", "energy_above_hull_meV_per_atom": 14, "magnetic_order": "ferromagnetic", "kind_of_order_is_decided_in_this_method": false}, "notes_on_the_results": {"notes": ["HSE06 gave no electronic permittivity. The hybrid's run starts from a semilocal one with whole bands filled, and that did not reach self-consistency, as can happen where it has no gap. So PBEsol stood in for HSE06, with a U of 5.4 eV on Yb. In our tests PBEsol+U's value was 8 to 34% above HSE06's in seven magnets, and 81% in one with a narrow gap, so it doesn't compare well with another crystal's in HSE06.", "By symmetry, the optical modes are A1g + 3B1g + 4Eg, seen in Raman spectra alone; 2A2u + 3Eu, seen in infrared spectra alone; and B2u, seen in neither.", "The Born charges, as means over directions and each element's atoms, are 1.10 for Li, 3.67 for Yb and −2.38 for O. A line's dipole needn't follow from the mean Born charges, since their principal values run from −3.31 to −1.50 for O.", "The open shell's electrons have several states, with different dipoles. All the other moved cells and the resting one for the Born charges took their starting electrons from one moved cell, which had the relaxed crystal's energy, and each one's energy shows that it kept that state.", "These runs are in a smaller cell than the ground state's, and their state has its energy, but may fill the orbitals a little differently.", "The force constants come from the forces in those same cells. The separate run for the phonons ended in another state, and counts only in this record's times.", "The force constants assume the atoms' full symmetry, which the electrons partly lack, so the frequencies are less sure than usual.", "Before they were made to add up to zero, the Born charges missed that by 0.03 e per atom. So single entries may be off by up to about a tenth of e, and the figures that rest on them by several per cent.", "In the state that the vibrations and the Born charges are for, the structure isn't fully relaxed, and has forces of up to 0.02 eV/Å.", "The remaining notes are on the crystal's structure and ground state.", "The crystal lies 14 meV per atom above another structure of this formula, one built by analogy with a form of LiDyO₂, in space group Pnma.", "The magnetic order is undecided, since no other order was obtained on this structure.", "A distortion to a lower symmetry strains the crystal by up to 0.3% and shifts atoms by up to 0.06 Å, which is averaged out in the structure that is given."]}, "run_times": {"this_property": ["r²SCAN finite-difference Γ-point phonons with their ground state (8 atoms, 384 k-points, spin-polarised): 31 min on 16 vCPUs (Intel Xeon).", "r²SCAN single point with Berry-phase polarisation, 13 runs (8 atoms, 9×9×9 k-mesh, spin-polarised): 2.0 to 8.6 min each on 16 vCPUs, summing to 85 min.", "r²SCAN single point with Berry-phase polarisation, with its SCF unconverged (8 atoms, 9×9×9 k-mesh, spin-polarised): 4.2 min on 16 vCPUs (Intel Xeon).", "r²SCAN series of single points with Berry-phase polarisation, all started from the first one's electrons (8 atoms, 9×9×9 k-mesh, 13 cells, spin-polarised): 48 min on 16 vCPUs (Intel Xeon).", "HSE06 single point (8 atoms, 75 k-points, spin-polarised): 2.8 min on 16 vCPUs (Intel Xeon).", "HSE06 DFPT permittivity and Born charges with their ground state, with its SCF unconverged, 2 runs (8 atoms, 75 k-points, spin-polarised): 32 to 77 s each on 16 vCPUs (Intel Xeon).", "PBEsol+U single point, 3 runs (spin-polarised): from 53 s to 2.9 min (both of those: 32 atoms, 24 k-points) on 4 vCPUs, summing to 5.3 min.", "PBEsol+U single point (32 atoms, 108 k-points, spin-polarised): 52 s on 16 vCPUs (Intel Xeon).", "PBEsol+U search for the lowest filling of the orbitals (32 atoms, 8 k-points, spin-polarised, light settings): 9.2 min on 4 vCPUs (AMD EPYC).", "PBEsol+U single point with band energies (8 atoms, 384 k-points, bands at 150 k-points, spin-polarised): 52 s on 16 vCPUs (Intel Xeon).", "PBEsol+U single point with band energies (8 atoms, 384 k-points, bands at 16 k-points, spin-polarised): 2.3 min on 4 vCPUs (Intel Xeon).", "PBEsol+U DFPT permittivity and Born charges with their ground state (8 atoms, 144 k-points, 288-point k-mesh for the field's response in a reduced basis, 800-point k-mesh for the sum of the electric susceptibility, spin-polarised): 2.0 min on 16 vCPUs (Intel Xeon).", "Together these used 48 vCPU-hours."]}}